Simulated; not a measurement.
{"film": "Cu", "face": "Cu(111)", "precursor": "[CuCl]3", "co_reactants": ["B2H6"], "about": "A calculated cycle of thermal atomic layer deposition (ALD), in growth on one face of the film itself, so it says nothing of nucleation on another material. Its values are calculated, and use a measurement only where they say so. The precursor and the process may never have been tried, and volatility wasn't calculated. * marks an adsorbed species, (g) a gas and (s) a solid. Formulas show which atoms are joined, and no multiple bonds.", "caveat": "In rev-vdW-DF2's tests of this slab with Cl, CO and an adatom, a finer k-mesh than the energies' moved an energy of adsorption by up to 0.02 eV (1.4%), a wider cell (where the site was the same) by 0.03 eV (2.2%), and more held layers by 0.04 eV (3.0%), where the percentages are of those energies' mean size.", "series": ["Thermal ALD on Cu(111) with B2H6, in which the metal's precursor changes", "Thermal ALD on Cu(111) from [CuCl]3, in which the co-reactant changes", "Thermal ALD from [CuCl]3 and B2H6, in which the film or its face changes"], "conditions": "[CuCl]3 at 10 Pa for 2 s, then B2H6 at 100 Pa for 10 s, each followed by 5 s in vacuum. Single CuCl units are in equilibrium with larger molecules, which are taken to land as such units with no barrier. Single BH3 units are in equilibrium with larger molecules, which are taken to land as such units with no barrier.", "method": {"slab": "The slab was cut from the crystal at rev-vdW-DF2's lattice (a = 3.608 Å), and is 6.2 Å thick, with its lowest 50% of atoms held.", "dft": "Plane-wave PAW DFT in our DFT code. Each adsorbed fragment and each step was calculated alone on a slab about 11 to 14 Å wide. Learned potentials proposed poses and paths, and rev-vdW-DF2 gave the structures and the adsorbates' harmonic vibrations. r²SCAN+rVV10, optB88-vdW and RPBE are single points on those. optB88-vdW is close kin to rev-vdW-DF2, so their agreement shows little. RPBE has no dispersion, and can leave a molecule unbound on those structures, which acts as a false barrier to its landing, so its kinetics means little for bulky precursors.", "network": "The steps were listed by rule: the loss of each ligand, the scissions of small fragments, chosen transfers of H and of ligands, and the ways to volatile products. A step outside that list may be faster. A metal complex or silane that any of our cycles doses is taken only in the pose in which it lands, even where a step makes it on the face. Some have a form that is lower by 0.2 to about 2 eV, so such a step can be far too slow.", "rates": "Harmonic transition-state theory, on the adsorbates' own modes less a saddle's lowest, with those under 50 cm⁻¹ raised to that, and ideal gases with their full entropy. There's no tunnelling, and equivalent paths count once. Diffusion and a molecule's landing in its adsorbed state are assumed to have no barrier. An atom joins or leaves a solid, with no barrier, as a bare adatom. On a flat face a lone one usually lies well above the solid, so the last ligand may leave more easily at a real step or island. A metal atom can also do so with one of the face's O, as at a kink, and in a further run with one halogen. Either can give etching, which may or may not be real. Where DFT's layers of a compound film's own elements, or of Al or Zn, gather into islands, atoms also pass straight between those and the solids, which can speed etching as well as growth, though a step's values are a lone adatom's. Other atoms first have to leave theirs.", "simulation": "Our own mean-field rate equations, with 15 sites a nm² and nothing fitted to measurements, ran from the clean face for up to 100 cycles. Residues can go on building up for thousands, so even a growth that isn't marked as still changing may later fall, or stop. By-products never return, one with a metal, Si or B but no C or H leaves no faster than its vapour pressure in that functional allows (where it isn't also a reactant, and the calculated solids and 100 Pa of O2 can make it up; RPBE's is often many powers of ten above the others', and can give false etching), and the face keeps its structure. In a cycle, residues stay on top and block the face, and a solid that their chemical potentials favour is only noted. The precursor was also run by itself, on the steps that all its cycles on this face share, and once more with its metal's carbides, nitrides, oxides and phosphides free to grow and one atomic layer of the film within reach. Any carbon of its own can also become graphite, with no barrier, in a third such run, and in no other. In those three its own O, and its N except on a nitride, are crowded as its other fragments are. No other solid has a surface of its own, so the model can miss the growth of an oxide that ends a real window. The cycles ended sooner only where they repeated exactly, or were very slow to integrate. Any others are marked as still changing if their deposit varied by over 5% plus 0.005 atoms a nm² in the last 30, unless they swing. A swing's mean can depend on the time steps. Si or B that nothing takes up stays adsorbed, so its dose limits itself by assumption. Bare foreign adatoms that are under 1e-20 a site name no solid, unless the face also holds islands of them, or bare carbon chains.", "crowding": "A fragment's binding weakens as in DFT's layers of it, or of one with the same two or more atoms other than H, and steeply beyond the densest, which a small cell can make too sharp for a large ligand. Any other, and NH3, is raised by the layer's spreading pressure times its van der Waals footprint, and if it's volatile by at most its binding. Any attraction in DFT's layers is left out, unless single atoms gather into islands. A gas with a calculated vapour pressure counts as volatile above 1e-4 Pa, a sharp switch that can itself start or stop the growth. Only this cycle's own layers lend their curves, so another cycle on this face may crowd the same fragment differently. A molecule that may lie on top of the layer takes almost no room, so one that evaporates slowly can pile up past a layer. A metal complex's saddle is raised as its reactants are, and any other by the mean of its two sides. There are no hydrogen bonds between unlike species, so NH3 and H2O are hindered too much. In 5678 of our rev-vdW-DF2 calculations of a fragment or a saddle in a layer of another, made after this rule was chosen, the mean rise was 0.52 eV, and 0.80 eV by this rule, whose mean error was 0.50 eV (77% of the rises' mean size). 40% of those layers were of O, CO, Cl or F, and 75% on pure metals. A full layer can jam, since a step's products need their whole size in it, which can give a false lack of growth. Growth can be very sensitive to those sizes: making one residue 7% smaller cut one cycle's a hundredfold, and giving fragments that differ only in H their own sizes, in place of one, moved some onsets by over 200 K, in several functionals alike. The model also assumes that H crowds only H, that bare metal atoms crowd only each other, that a co-reactant's own O, N, halogen, Si, B, Al or Zn species crowd only each other (but for O beside a halide or oxide precursor), and that all the rest crowd each other. In DFT's layers those groups do crowd each other. The assumption stands in for a real layer's defects and for reactions on top of it, so the groups' amounts can add up to more than a real face holds. One further run has a single group. B with one or two H or halogens and no layer of its own is assumed to be crowded as B is, since by its footprint a full layer of B could never leave."}, "checks_against_measurements": ["This model missed our pass mark against published processes (70% of each outcome right, and temperatures within 50 K, better than guessing their median and 75% in order). So did an earlier version, whose cases guided its changes. It ran at its own doses, on flat faces, and is fitted to no case, but wasn't built blind to any. Growth counted, self-limited or not, at any temperature that the paper tried, unless one foreign solid stayed favoured. The figures are rev-vdW-DF2's. Its new cases are too few for a pass. Of 6 processes that grew the metal, it grew it in 3, but all of those are just old cases with one more dose. In 6 that grew an oxide or a nitride, it grew no metal, but nothing else either. For 7 precursors, its temperatures of decomposition were a mean 219 K from the published ones (42% of the absolute temperature; +162 K with its sign), or 120 K (23%; +40 K) if their carbon can become graphite, against 85 K for guessing their median. Many of the published ones are only upper bounds, and one is disputed. On the old cases, which are no test of the changes, it grew the metal in 19 of the 24 that did (RPBE in 4, and rev-vdW-DF2 in 2 if every adsorbate crowds every other), and wrongly in 3 of the 11 that didn't. It was off by 78 K (16%; +58 K) in 18 lowest reported temperatures of growth, against 47 K for guessing, and by 267 K (50%; +255 K) in 8 of decomposition, or 126 K (24%; +37 K) with graphite, against 86 K. Temperatures outside 50 to 650 °C count as those ends, and without graphite 9 of the 15 precursors didn't decompose below 650 °C. Most of the processes that grew the metal burn the ligands of Ru, Rh or Ir, and none confirms the model's growth from a chloride, or of a silicide or an aluminide.", "The model also missed our pass mark on published processes for Co, Cu, Ni, Pt, W and four nitrides, with no silicide or aluminide among them. They were listed beforehand, but the model was then changed after runs on closely related cycles, and a few weren't calculated. In rev-vdW-DF2 it grew the metal in 13 of 15 that did (7 if every adsorbate crowds every other, and 4 in RPBE), though two of those were only a Cu precursor's own decomposition. The count stayed at 13 until more of nitrogen's steps were added, which made it 14, but that came after these results had been seen, so the gain is no test. It grew the metal in just 2 of 12 more that had been set aside as poorer tests. It grew a conducting nitride in 2 of 10 that did, and only from 450 °C. Of 28 that gave an oxide, another nitride or nothing, it wrongly grew the conductor in 11 (4 with that crowding), and nothing in 14. With O₂ or O₃ as the only co-reactant, all 12 processes of Co, Cu, Ni and W really gave oxides, but it gave the metal in 7. It was off by a mean 122 K (23% of the absolute temperature; +89 K with its sign) in 11 lowest reported temperatures of growth, most of all on the nitrides, against 79 K for guessing their median. In 11 temperatures of decomposition, many only bounds and none on Cu or Ni, it was off by 264 K (51%; +264 K), or 135 K (26%; +84 K) with graphite, against 66 K. Those figures count as 650 °C the 2 that didn't grow below that, and the 7 that didn't decompose (1 with graphite).", "Against the tabulated enthalpies of 26 whole reactions of 12 precursors (halides, carbonyls and RuO₄), for each molecule of precursor, the mean absolute error was 1.57 eV (47% of the mean size) in rev-vdW-DF2, 1.59 (47%) in r²SCAN+rVV10, 1.94 (57%) in optB88-vdW and 1.76 (52%) in RPBE. Every one was too far uphill in every method, so the methods' spread doesn't show this error. VASP repeated three of them in all but RPBE, and was a further 0.05 to 0.36 eV uphill (2% to 13% of the error). In rev-vdW-DF2, 93 differences between them of over 0.3 eV (5.1 on average) were 15% off, and 95% had the right sign. So rev-vdW-DF2 missed our pass mark (0.5 eV and 15%). For 3 that burn two precursors' ligands, the mean absolute error was 5.53 eV (8.9% of the mean size) in rev-vdW-DF2, 4.46 (7.1%) in r²SCAN+rVV10, 5.67 (9.1%) in optB88-vdW and 4.88 (7.8%) in RPBE. So rev-vdW-DF2 missed our pass mark (the same).", "Against 15 barriers of small molecules on Ru, Rh, Ir and NiAl, derived from measurements (three are those of functionals that match molecular beams, one of them RPBE), the mean absolute error was 0.41 eV (46% of the mean size) in rev-vdW-DF2, 0.50 (55%) in r²SCAN+rVV10, 0.35 (39%) in optB88-vdW and 0.16 (18%) in RPBE. On average rev-vdW-DF2 put the 7 from the gas 0.56 eV (77%) too low, the 5 splittings on the surface 0.29 eV (31%) too low and the 3 recombinations 0.28 eV (22%) too high. In rev-vdW-DF2, 29 differences between them of over 0.2 eV (0.87 on average) were 58% off, and 86% had the right sign. So rev-vdW-DF2 missed our pass mark (0.2 eV and 25%, with differences under 50% off and 85% right in sign). RPBE met it. Trends between faces are barely tested. No measured case had a halogen, a precursor or a large ligand, or was on Mo or a silicide.", "Against 9 binding energies of H, O and small molecules on Ru, Rh and Ir, derived from measurements, the mean absolute error was 0.33 eV (29% of the mean size) in rev-vdW-DF2, 0.49 (43%) in r²SCAN+rVV10, 0.33 (29%) in optB88-vdW and 0.29 (25%) in RPBE. In rev-vdW-DF2, all of them were too strong. RPBE's error is mostly that of NH₃ and two alkanes, which it binds too weakly or not at all. In rev-vdW-DF2, 7 differences between them of over 0.2 eV (0.61 on average) were 25% off, and 100% had the right sign. So rev-vdW-DF2 missed our pass mark (0.2 eV and 25%, with differences under 50% off and 85% right in sign). Trends between faces are barely tested. No measured case had a halogen, a precursor or a large ligand, or was on Mo or a compound."], "this_network": {"fragments": 17, "steps": {"with a saddle": 18, "with an estimated top": 1, "dropped, since a fragment of theirs falls apart by itself": 1, "left out for want of a value": 1}, "layers": 4, "left_out": ["BCl* + H* → HCl* + B*"]}, "how_steps_are_given": "Each functional's list is the reaction energy and the barrier (electronic, in eV), and log10 of the rate constant per second at 200, 300 and 400 °C. All are for the bare face, and count from reactants that lie apart, so crowding changes them. A rate is the constant times each reactant's coverage, and a landing's is for one site at its dose's pressure. The bonds and the prefactor are rev-vdW-DF2's, and the prefactor goes with the electronic barrier at 300 °C. The lists of fastest steps rank only scissions, chosen transfers and desorption, and not additions or most other reverse steps, which may be faster.", "cycle": {"simulation": "rev-vdW-DF2's at 100 °C", "outcome": "self-limited growth", "its last cycle's balance for each Cu atom, to two figures, without traces but with side reactions, which an endless supply of gas can make huge": "0.23 [CuCl]4(g) + 0.33 B2H6(g) → Cu(s) + 0.33 BHCl2(g) + 0.32 BH2Cl(g) + 0.5 H2(g)", "route": "One closed route along that cycle's net flows, for one unit of Cu. Others run beside it, so its net reaction needn't be the balance.", "net": {"reaction": "1/4 [CuCl]4(g) + 1/4 B2H6(g) → Cu(s) + 1/2 BHCl2(g) + 1/2 H2(g)", "electronic energy, and free energy at 200, 300 and 400 °C with each gas at 1 bar, in eV": {"rev-vdW-DF2": [-0.51, -0.82, -0.87, -0.93], "r²SCAN+rVV10": [-0.58, -0.89, -0.94, -0.99], "optB88-vdW": [-0.48, -0.79, -0.84, -0.89], "RPBE": [-0.25, -0.56, -0.61, -0.67]}, "agreement": "The functionals agree on the sign at 300 °C, where they differ by up to 0.33 eV, or 40% of its mean size.", "by_other_methods": {"about": "Enthalpy at 298 K, partly from measurement. The gases and the solid's free atoms are in each method, in Gaussians, with rev-vdW-DF2's vibrations. The atoms condense by their elements' measured enthalpies of sublimation (CRC Handbook, 2000), and a compound forms from its elements in rev-vdW-DF2. It has no spin–orbit coupling, whose lowering of a heavy atom would put deposition further downhill. No rate or simulation uses it. Against the tabulated enthalpies of 12 reductions of gaseous halides and oxides by H₂, the mean absolute error was 0.46 eV (20% of the mean size) in ωB97M-V, 0.55 (23%) in ωB97M(2) and 0.35 (15%) in CCSD(T). So ωB97M-V missed our pass mark (0.5 eV and 15%). On the 26 reactions by which the slabs' methods were checked, the mean absolute error was 0.72 eV (21% of the mean size) in ωB97M-V, 0.85 (25%) in ωB97M(2) and 0.32 (9.4%) in CCSD(T). On the 3 that burn ligands, the mean absolute error was 1.68 eV (2.7% of the mean size) in ωB97M-V, 1.68 (2.7%) in ωB97M(2) and 0.32 (2.1%) in CCSD(T) (on the 1 that gave a value). No scored case had Rh or Ir.", "enthalpy_at_25_°C_eV": {"CCSD(T)": -0.19, "ωB97M-V": -0.38, "ωB97M(2)": -0.18}}}, "doses": [{"dose": "[CuCl]3", "sum": "1/4 [CuCl]4(g) → Cu(s) + Cl*", "steps": [{"step": "[CuCl]4(g) → 4 CuCl*", "times": "1/4", "rev-vdW-DF2": [-1.95, 0.0, 3.5, 3.3, 3.1], "r²SCAN+rVV10": [-2.77, 0.0, 3.6, 3.4, 3.2], "optB88-vdW": [-2.06, 0.0, 3.5, 3.4, 3.1], "RPBE": [0.03, 0.03, -1.7, -1.7, -1.8]}, {"step": "CuCl* → Cu* + Cl*", "rev-vdW-DF2": [0.05, 0.18, 10.5, 10.8, 11.1], "r²SCAN+rVV10": [0.04, 0.18, 10.4, 10.8, 11.0], "optB88-vdW": [0.07, 0.19, 10.4, 10.8, 11.0], "RPBE": [0.14, 0.25, 9.7, 10.2, 10.5], "bonds_at_the_saddle": "Cu–Cl 3.08 Å", "log10_prefactor": 12.4}, {"step": "Cu* → Cu(s)", "reaction_energy_eV": {"rev-vdW-DF2": -0.81, "r²SCAN+rVV10": -0.97, "optB88-vdW": -0.76, "RPBE": -0.7}}]}, {"dose": "B2H6", "sum": "1/4 B2H6(g) + Cl* → 1/2 BHCl2(g) + 1/2 H2(g)", "steps": [{"step": "B2H6(g) → 2 BH3*", "times": "1/4", "rev-vdW-DF2": [-0.81, 0.0, 5.2, 5.1, 5.1], "r²SCAN+rVV10": [-1.41, 0.0, 5.2, 5.1, 5.1], "optB88-vdW": [-0.64, 0.0, 5.2, 5.1, 5.1], "RPBE": [0.23, 0.23, 0.6, 0.9, 1.1]}, {"step": "BH3* → BH2* + H*", "times": "1/2", "rev-vdW-DF2": [0.46, 0.64, 7.1, 8.2, 9.0], "r²SCAN+rVV10": [0.44, 0.66, 6.9, 8.0, 8.8], "optB88-vdW": [0.48, 0.67, 6.9, 8.0, 8.8], "RPBE": [0.41, 0.6, 7.6, 8.6, 9.3], "bonds_at_the_saddle": "B–H 2.00 Å", "log10_prefactor": 13.9}, {"step": "BH2* + Cl* → BH2Cl*", "times": "1/2", "rev-vdW-DF2": [-0.09, 0.21, 10.1, 10.5, 10.8], "r²SCAN+rVV10": [0.05, 0.3, 9.1, 9.7, 10.1], "optB88-vdW": [-0.09, 0.2, 10.2, 10.6, 10.9], "RPBE": [-0.16, 0.21, 10.1, 10.5, 10.8], "bonds_at_the_saddle": "B–Cl 2.40 Å", "log10_prefactor": 12.4}, {"step": "BH2Cl* → BHCl* + H*", "times": "1/2", "rev-vdW-DF2": [0.31, 0.56, 8.2, 9.1, 9.7], "r²SCAN+rVV10": [0.3, 0.6, 7.8, 8.8, 9.5], "optB88-vdW": [0.35, 0.6, 7.8, 8.7, 9.4], "RPBE": [0.2, 0.46, 9.3, 10.0, 10.5], "bonds_at_the_saddle": "B–H 1.89 Å", "log10_prefactor": 14.0}, {"step": "BHCl* + Cl* → BHCl2*", "times": "1/2", "rev-vdW-DF2": [0.1, 0.32, 9.1, 9.7, 10.1], "r²SCAN+rVV10": [0.22, 0.41, 8.1, 8.9, 9.4], "optB88-vdW": [0.09, 0.31, 9.1, 9.8, 10.2], "RPBE": [0.12, 0.37, 8.5, 9.2, 9.7], "bonds_at_the_saddle": "B–Cl 2.31 Å", "log10_prefactor": 12.5}, {"step": "BHCl2* → BHCl2(g)", "times": "1/2", "rev-vdW-DF2": [0.67, 0.67, 9.8, 10.9, 11.6], "r²SCAN+rVV10": [1.06, 1.06, 5.6, 7.4, 8.7], "optB88-vdW": [0.62, 0.62, 10.3, 11.4, 12.0], "RPBE": [-0.27, 0.0, 13.0, 13.1, 13.1], "log10_prefactor": 16.8}, {"step": "2 H* → H2*", "times": "1/2", "rev-vdW-DF2": [0.37, 0.91, 4.5, 6.2, 7.4], "r²SCAN+rVV10": [0.67, 1.01, 3.6, 5.4, 6.7], "optB88-vdW": [0.27, 0.94, 4.3, 6.0, 7.2], "RPBE": [0.19, 0.94, 4.3, 6.0, 7.2], "bonds_at_the_saddle": "H–H 1.00 Å", "log10_prefactor": 14.2}, {"step": "H2* → H2(g)", "times": "1/2", "rev-vdW-DF2": [0.04, 0.04, 11.2, 11.1, 11.0], "r²SCAN+rVV10": [0.05, 0.05, 11.1, 11.1, 11.0], "optB88-vdW": [0.05, 0.05, 11.1, 11.0, 11.0], "RPBE": [-0.02, 0.0, 11.9, 11.6, 11.5], "log10_prefactor": 11.4}]}]}, "competing_reactions": {"fastest_steps_of_each_reactant_and_ligand": {"CuCl*": [{"step": "CuCl* + B* → Cu* + BCl*", "note": "Its top is the highest of several saddles.", "rev-vdW-DF2": [-0.99, 0.0, 13.0, 13.1, 13.1], "r²SCAN+rVV10": [-0.73, 0.0, 13.0, 13.1, 13.1], "optB88-vdW": [-1.0, 0.0, 13.0, 13.1, 13.1], "RPBE": [-1.23, 0.0, 13.0, 13.1, 13.1], "bonds_at_the_saddle": "Cu–Cl 2.12 Å, Cl–B 2.81 Å", "log10_prefactor": 13.1}, {"step": "CuCl* + BH2* → Cu* + BH2Cl*", "note": "Its top is the highest of several saddles.", "rev-vdW-DF2": [-0.04, 0.12, 11.0, 11.3, 11.4], "r²SCAN+rVV10": [0.08, 0.18, 10.4, 10.7, 11.0], "optB88-vdW": [-0.01, 0.11, 11.1, 11.3, 11.5], "RPBE": [-0.02, 0.15, 10.7, 11.0, 11.2], "bonds_at_the_saddle": "Cu–Cl 2.22 Å, Cl–B 2.64 Å", "log10_prefactor": 12.3}, {"step": "CuCl* → Cu* + Cl*", "values": "as above"}, {"step": "CuCl* → CuCl(g)", "rev-vdW-DF2": [2.44, 2.44, -9.7, -5.3, -2.2], "r²SCAN+rVV10": [2.93, 2.93, -14.9, -9.6, -5.9], "optB88-vdW": [2.47, 2.47, -9.9, -5.5, -2.4], "RPBE": [1.69, 1.69, -1.7, 1.3, 3.4], "log10_prefactor": 16.2}], "BH3*": [{"step": "BH3* → BH2* + H*", "values": "as above"}, {"step": "BH3* → BH3(g)", "rev-vdW-DF2": [1.43, 1.43, 1.4, 4.0, 5.8], "r²SCAN+rVV10": [1.79, 1.79, -2.4, 0.8, 3.1], "optB88-vdW": [1.28, 1.28, 3.0, 5.2, 6.8], "RPBE": [0.85, 0.85, 7.5, 9.0, 10.1], "log10_prefactor": 16.5}, {"step": "BH3* + Cl* → BH2* + HCl*", "rev-vdW-DF2": [1.58, 1.64, -2.6, 0.3, 2.3], "r²SCAN+rVV10": [1.95, 1.95, -5.7, -2.3, 0.1], "optB88-vdW": [1.56, 1.65, -2.7, 0.2, 2.2], "RPBE": [1.17, 1.47, -0.8, 1.7, 3.5], "bonds_at_the_saddle": "B–H 1.93 Å, H–Cl 1.48 Å", "log10_prefactor": 14.7}]}, "the_precursor_alone": {"about": "One dose and purge of the precursor on the clean face at 400 °C, in rev-vdW-DF2's simulation.", "gases_given_off_less_taken_up_per_nm2": {"[CuCl]3(g)": -1.6, "[CuCl]4(g)": -0.59, "CuCl(g)": -0.21}, "left_on_each_nm2": {"Cl*": 7.4}, "one_of_its_routes": "[CuCl]3(g) → 3 Cu(s) + 3 Cl*", "steps": [{"step": "[CuCl]3(g) → 3 CuCl*", "rev-vdW-DF2": [-1.77, 0.0, 2.9, 3.3, 3.4], "r²SCAN+rVV10": [-2.42, 0.0, 2.6, 3.0, 3.3], "optB88-vdW": [-1.87, 0.0, 2.8, 3.2, 3.4], "RPBE": [-0.22, 0.0, 2.0, 2.0, 2.0]}, {"step": "CuCl* → Cu* + Cl*", "times": "3", "values": "as above"}, {"step": "Cu* → Cu(s)", "times": "3", "values": "as above"}]}, "by_thermodynamics": {"about": "Each reactant's most favourable overall reaction by itself or with the film, whatever its rate, among the calculated solids and this network's gases, by rev-vdW-DF2's free energy at 300 °C.", "[CuCl]3": {"reaction": "[CuCl]4(g) → 4 CuCl(s)", "electronic energy, and free energy at 200, 300 and 400 °C with each gas at 1 bar, in eV": {"rev-vdW-DF2": [-1.08, -0.29, -0.14, 0.01], "r²SCAN+rVV10": [-1.72, -0.92, -0.77, -0.62], "optB88-vdW": [-1.43, -0.63, -0.48, -0.33], "RPBE": [1.23, 2.03, 2.17, 2.32]}, "agreement": "The functionals disagree on the sign at 300 °C, where they differ by up to 2.94 eV, or 330% of its mean size."}, "B2H6": {"reaction": "B2H6(g) → 2 B(s) + 3 H2(g)", "electronic energy, and free energy at 200, 300 and 400 °C with each gas at 1 bar, in eV": {"rev-vdW-DF2": [-0.13, -1.41, -1.61, -1.82], "r²SCAN+rVV10": [0.07, -1.22, -1.42, -1.63], "optB88-vdW": [0.03, -1.26, -1.46, -1.67], "RPBE": [0.27, -1.01, -1.21, -1.42]}, "agreement": "The functionals agree on the sign at 300 °C, where they differ by up to 0.40 eV, or 28% of its mean size."}}, "decomposition_in_the_gas": {"method": "Single points in Gaussian bases in our DFT code, on PBE0-D3(BJ) structures, for the single steps that a search with the learned potential OrbMol-v2 found likeliest. Saddles have transition-state theory's rates, and bonds that break without one a ceiling, from rejoining at every collision. The rates are for 10 Pa of the vapour in 100 Pa of N2, and are forward ones alone, so less is lost where the products rejoin. Surfaces, chains and routes of several steps aren't counted, and can be far faster. Against 5 measured rates of silanes' and aluminium alkyls' eliminations at high pressure, the rates were off by a mean factor of 18.1 in ωB97M-V, 19.8 in PBE0-D3(BJ) and 86.0 in r²SCAN-D4. As free-energy barriers, in ωB97M-V, 8 differences between them of over 0.2 eV (0.68 on average) were 29% off, and 100% had the right sign. So ωB97M-V missed our pass mark (tenfold, with differences under 50% off and 85% right in sign). No transition metal's rate was checked, nor the slowing at low pressure. These rates aren't in the simulation.", "[CuCl]3": {"fastest_at_400_°C": "CuCl → Cu + Cl", "doubts": ["These are the rates of the route through single CuCl alone, and neither the vapour's rate nor a ceiling on it: at 300 °C it's mostly oligomers, which may decompose far faster by themselves."], "log10 of the calculated channels' forward rate per second at 200, 300 and 400 °C": {"ωB97M-V": [-45.8, -35.2, -27.9], "PBE0-D3(BJ)": [-34.2, -27.0], "r²SCAN-D4": [-48.6, -37.5, -29.8], "ωB97M(2)": [-47.5, -36.6, -29.0]}, "notes_on_the_results": {"doubts": ["The splitting of Cu2Cl2 or Cu3Cl3 or Cu4Cl4 isn't counted as decomposition. In ωB97M-V, under 0.1% of the formula units in 10 Pa are single CuCl at 100 °C, and under 0.1% at 400 °C. The total lacks their reactions with each other, and the oligomers' own channels."]}}, "B2H6": {"fastest_at_400_°C": "BH3 → BH + H2", "doubts": ["These are the rates of the route through single BH3 alone, and neither the vapour's rate nor a ceiling on it: at 300 °C it's mostly oligomers, which may decompose far faster by themselves.", "The splitting of B2H6 isn't counted as decomposition. In ωB97M-V, under 0.1% of the formula units in 10 Pa are single BH3 at 100 °C, and 12.3% at 400 °C. The total lacks their reactions with each other, and the oligomers' own channels."], "log10 of the calculated channels' forward rate per second at 200, 300 and 400 °C": {"ωB97M-V": [-31.9, -23.5, -17.6], "PBE0-D3(BJ)": [-34.6, -25.7, -19.4], "r²SCAN-D4": [-33.9, -25.1, -19.0], "ωB97M(2)": [-32.9, -24.3, -18.2], "CCSD(T)": [-30.6, -22.4, -16.6]}}}}, "simulated_growth": {"about": "Simulated every 25 °C. Growth is the metal's atoms a nm² in the last cycle, and counts from 0.15. It's unlimited, as in chemical vapour deposition, if it's over 30 or if a dose of the precursor by itself still deposits over a quarter as much after 200 to 1,900 s of it, on the shared steps, which lack any traps or routes that this cycle's add. That deposit may then still be changing, by tenfold or more. What one reactant deposits otherwise is named at about that share, and etching is a net loss of the metal. Such rates assume an endless supply of gas. Self-limited growth needn't be saturated, since the cycle may clear the residues that stop a reactant by itself. A window is where growth is self-limited, the metal's share of the deposit is within 9 at.% of the film's, the precursor doesn't go on depositing with its residues, and no foreign solid is named. One is named only if it's favoured at the end of every dose (in unlimited growth, of the precursor's), among the elements and the incomplete set of compounds, nearly all binary, that were calculated. The face also has to hold over one atom a nm² of each of its foreign elements, even if only in whole ligands, so a solid may be favoured within a window too. Of several, the one that gains most for each of its atoms is named, though another may be more stable. Where the cycles swing, and no solid passes that test in all of them, one that passes it in over half of them is named. All four functionals put every checked deposition from a halide, a carbonyl or RuO4 too far uphill, by about half of its enthalpy's mean size, so a lack of growth, or etching, may be false even where they agree.", "doubt": "For this halide the functionals may err downhill. rev-vdW-DF2's enthalpy of 1/4 [CuCl]4(g) → Cu(s) + 1/2 Cl2(g) at 25 °C is 0.72 eV, 28% under ωB97M-V's 1.00 (which uses the metal's measured sublimation), and optB88-vdW's is near it. So their growth, above all by the precursor alone, may be false or begin too cold. In rev-vdW-DF2 CuCl's dose is over 10,000 times its vapour pressure at 50 °C, so it would probably just condense there. The model doesn't let it, so any growth there may be false. At 300 to 350 °C in rev-vdW-DF2; 350 °C in r²SCAN+rVV10; 300 to 325 °C in optB88-vdW the cycles don't settle, but swing, and their mean is given. Such swings need the model's uniform layer, and may not be real.", "rev-vdW-DF2": {"outcomes": {"50 to 125 °C": "self-limited growth", "150 to 475 °C": "self-limited growth, with solid B favoured", "500 to 525 °C": "unlimited growth, with solid B favoured", "550 to 650 °C": "unlimited growth"}, "°C": [100, 150, 200, 250, 300, 350, 400], "Cu in a cycle": [7.4, 8.2, 6.8, 6.9, 4.9, 4.7, 8.1], "Cu from the precursor alone": [0, 0, 0, 0, 0, 0, 0.013], "still_changing_in_the_last_cycle": "250 to 275 °C", "where_the_layer_swings_from_cycle_to_cycle_so_that_the_last_ones'_mean_is_given": "300 to 350 °C"}, "r²SCAN+rVV10": {"outcomes": {"50 to 100 °C": "self-limited growth", "125 to 200 °C": "self-limited growth, with solid B favoured", "225 to 250 °C": "no growth of Cu, with solid B favoured", "275 to 475 °C": "self-limited growth, with solid B favoured", "500 to 525 °C": "unlimited growth, with solid B favoured", "550 to 650 °C": "unlimited growth"}, "°C": [100, 150, 200, 250, 300, 350, 400], "Cu in a cycle": [28, 3.5, 0.29, 0.13, 5.2, 5.2, 8.4], "Cu from the precursor alone": [0, 0, 0, 0, 0, 0, 0], "still_changing_in_the_last_cycle": "125 and 250 to 275 °C", "where_the_layer_swings_from_cycle_to_cycle_so_that_the_last_ones'_mean_is_given": "325 to 350 °C"}, "optB88-vdW": {"outcomes": {"50 to 150 °C": "self-limited growth", "175 to 450 °C": "self-limited growth, with solid B favoured", "475 to 525 °C": "unlimited growth, with solid B favoured", "550 to 650 °C": "unlimited growth"}, "°C": [100, 150, 200, 250, 300, 350, 400], "Cu in a cycle": [7.3, 7.5, 7.8, 7.4, 6.6, 7.5, 8.5], "Cu from the precursor alone": [0, 0, 0, 0, 0, 0, 0], "where_the_layer_swings_from_cycle_to_cycle_so_that_the_last_ones'_mean_is_given": "300 to 325 °C"}, "RPBE": {"outcomes": {"50 to 200 °C": "self-limited growth", "225 to 350 °C": "self-limited growth, with solid B favoured", "375 to 425 °C": "no growth of Cu, with solid B favoured", "450 to 575 °C": "self-limited growth, with solid B favoured", "600 to 625 °C": "unlimited growth, with solid B favoured", "650 °C": "unlimited growth"}, "°C": [100, 150, 200, 250, 300, 350, 400], "Cu in a cycle": [4.6, 4.6, 4.7, 4.7, 3.2, 0.49, 0.041], "Cu from the precursor alone": [0, 0, 0, -0.013, 0, 0, 0], "still_changing_in_the_last_cycle": "300 °C"}, "rev-vdW-DF2, if every adsorbate crowds every other": {"50 to 125 °C": "self-limited growth", "150 to 175 °C": "self-limited growth, with solid B favoured", "200 to 650 °C": "no growth of Cu, with solid B favoured"}, "rev-vdW-DF2, if a metal atom can join or leave the film with one halogen, as at a kink": {"50 to 125 °C": "self-limited growth", "150 to 475 °C": "self-limited growth, with solid B favoured", "500 to 525 °C": "unlimited growth, with solid B favoured", "550 to 650 °C": "unlimited growth"}}, "one_simulated_cycle": {"about": "Cycle 100 of rev-vdW-DF2's simulation at 100 °C, on each nm². Only the largest amounts are given.", "doses": [{"dose": "[CuCl]3", "gases_given_off_less_taken_up": {"[CuCl]4(g)": -1.7, "[CuCl]3(g)": -0.22, "BCl3(g)": 0.046, "BHCl2(g)": 0.044, "H2(g)": 0.019}, "left_after_its_purge": {"Cl*": 7.1}}, {"dose": "B2H6", "gases_given_off_less_taken_up": {"H2(g)": 3.7, "B2H6(g)": -2.4, "BHCl2(g)": 2.4, "BH2Cl(g)": 2.4, "BCl3(g)": 0.012}, "left_after_its_purge": {"BH*": 0.089}}]}, "simulated_window_up_to_400_°C": {"rev-vdW-DF2": "50 to 125 °C", "r²SCAN+rVV10": "50 to 100 °C", "optB88-vdW": "50 to 150 °C", "RPBE": "50 to 200 °C", "agreement": "All have one, and share 50 to 100 °C.", "rev-vdW-DF2, if every adsorbate crowds every other": "50 to 125 °C", "rev-vdW-DF2, if the steps whose tops weren't found have no barrier": "50 to 125 °C", "rev-vdW-DF2, if a metal atom can join or leave the film with one halogen, as at a kink": "50 to 125 °C", "solids_within_a_cycle": "At 100 °C rev-vdW-DF2 favours solid B after B2H6, by 0.48 eV an atom. The model keeps such atoms on top, for another dose to remove, so a real film may be less pure, or that solid.", "self-limited growth, without the window's other conditions": {"rev-vdW-DF2": "50 to 400 °C", "r²SCAN+rVV10": "50 to 200 and 275 to 400 °C", "optB88-vdW": "50 to 400 °C", "RPBE": "50 to 350 °C"}}}